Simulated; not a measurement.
{"formula": "AgHgVO4", "space_group": "C2", "property": "lattice thermal conductivity", "of": {"temperature_K": 300}, "method": {"name": "harmonic phonons by finite displacements in r²SCAN", "program": "Our DFT code for the forces and phonopy 4.13 for the interpolation, with our own scripts for the force constants and sums", "known_error": "In our tests of r²SCAN, 11 of 136 crystals with a measured structure had an imaginary mode, and in 7 crystals whose lowest mode was at 20i to 73i cm⁻¹, VASP's lay within 9 cm⁻¹ of it."}, "notes": ["Wavevectors q are in the reciprocal axes of the conventional cell.", "The values leave out spin–orbit coupling.", "The remaining notes are on the crystal's structure and ground state.", "A real form can lie above another if it is made at high pressure or temperature. DFT can also misrank two forms, as r²SCAN puts rutile above anatase, and hcp Co above bcc.", "r²SCAN puts Cu's and Ag's filled d levels too high, so such a compound's gap is typically 0.8 to 1.5 eV too narrow, and can close."], "caution": "The crystal's structure or ground state is in some doubt; see the notes after the results.", "values": {"conductivity_W_per_m_K": null}, "structure": {"cell": {"a": 10.321, "b": 5.438, "c": 7.158, "beta": 98.43}, "sites": [["Ag", "4c", 0.1331, 0, 0.2173], ["Hg", "2a", 0, 0.5253, 0], ["Hg", "2b", 0, 0.4858, 0.5], ["V", "4c", 0.187, 0.9894, 0.7283], ["O", "4c", 0.1355, 0.1364, 0.5239], ["O", "4c", 0.117, 0.1157, 0.9029], ["O", "4c", 0.1379, 0.5419, 0.2328], ["O", "4c", 0.1434, 0.6827, 0.7146]], "relaxed_in": "r²SCAN", "starting_structure": "a measured one from the Crystallography Open Database"}, "ground_state": {"method": "r²SCAN", "program": "our DFT code", "energy_above_hull_meV_per_atom": 28, "magnetic_order": "none"}, "notes_on_the_results": {"notes": ["No conductivity was calculated, since the Boltzmann equation needs every phonon to be real.", "There are imaginary modes at 2 of the 7 wavevectors that were calculated. The lowest calculated mode is 15i cm⁻¹ at q = (1/3, 0, 1/6). It has 39% of its kinetic energy on O, 26% on Ag, 20% on Hg and 15% on V. O moves furthest. So the crystal would probably distort at 0 K, unless zero-point motion prevents it. Heat can make such a structure stable, which harmonic phonons can't show.", "The remaining notes are on the crystal's structure and ground state.", "The crystal lies 28 meV per atom above another structure of this formula, one from our own calculations in space group P-1."]}, "run_times": {"this_property": ["Our DFT code, r²SCAN single point, 2 runs (14 atoms, 144 k-points): 19 to 44 s each on 4 vCPUs.", "Our DFT code, r²SCAN single point, 214 runs: from 8 s (14 atoms, 144 k-points) to 4.8 min (84 atoms, 24 k-points) on 16 vCPUs, summing to 2.9 h.", "Our DFT code, r²SCAN DFPT permittivity and Born charges with their ground state (14 atoms, 72 k-points, further k-points of its own for the field's response): 19 s on 16 vCPUs (Intel Xeon).", "phonopy, phonon spectrum and thermal properties from given force constants (14 atoms): 17 s on 4 vCPUs (Intel Xeon).", "phonopy, phonon density of states from given force constants (14 atoms): 7 s on 4 vCPUs (Intel Xeon).", "Together these used 47 vCPU-hours."]}}